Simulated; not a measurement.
{"formula": "Cs2Ca(SeO3)2", "space_group": "R-3m", "property": "electric field gradients and quadrupole couplings", "method": {"name": "r²SCAN", "program": "dft", "known_error": "In our tests on 74 crystals, 83 quadrupole couplings of various elements lay typically 10% from the measured ones, and within 25% four times in five, though small ones can be far off."}, "notes": ["The gradients are for atoms at rest. Vzz is the tensor's principal value of largest size. A coupling is the size of eQVzz/h, for the isotope's tabulated quadrupole moment Q (Stone, IAEA, INDC(NDS)-0833, 2021).", "The remaining notes are on the crystal's structure and ground state.", "The gap in r²SCAN is typically 20 to 30% too narrow, by our tests."], "values": {"sites": {"Cs": {"Vzz_1e21_V_per_m2": -1.21, "asymmetry": 0.0, "isotope": "133Cs", "quadrupole_coupling_size_MHz": 0.1, "highest_NQR_line_MHz": 0.021}, "Ca": {"Vzz_1e21_V_per_m2": -0.52, "asymmetry": 0.0, "isotope": "43Ca", "quadrupole_coupling_size_MHz": 0.515, "highest_NQR_line_MHz": 0.11}, "Se": {"Vzz_1e21_V_per_m2": -33.4, "asymmetry": 0.0}, "O": {"Vzz_1e21_V_per_m2": 13.5, "asymmetry": 0.06, "Vzz_axis": "towards a neighbouring Se", "isotope": "17O", "quadrupole_coupling_size_MHz": 8.37, "highest_NQR_line_MHz": 2.51}}}, "structure": {"cell": {"a": 5.919, "c": 20.984}, "sites": [["Cs", "6c", 0, 0, 0.1994], ["Ca", "3a", 0, 0, 0], ["Se", "6c", 0, 0, 0.3707], ["O", "18h", 0.1512, 0.8488, 0.5959]], "relaxed_in": "r²SCAN", "starting_structure": "a calculated one, made by putting other elements into a structure from the Materials Project or the Crystallography Open Database and relaxing it with the learned potential PET-OMat"}, "ground_state": {"method": "r²SCAN", "program": "dft", "energy_above_hull_meV_per_atom": 0, "magnetic_order": "none"}, "notes_on_the_results": {"notes": ["Among the atoms of O, Vzz lies along 3 different directions.", "By Löwdin's projections, O's p orbital along the axis of Vzz holds 1.40 electrons, and the two across it 1.78 each on average. These counts move charge from anions to cations, so they compare only between sites with like neighbours, and to about 0.03 electron. In our tests such counts followed large changes of a gradient, but not always those of about 10%."]}, "run_times": {"this_property": ["r²SCAN single point with electric field gradients (11 atoms, 196 k-points): 16 s on 4 vCPUs (Intel Xeon).", "r²SCAN single point (11 atoms, 196 k-points): 8 s on 4 vCPUs (AMD EPYC).", "Together these used 96 vCPU-seconds."]}}